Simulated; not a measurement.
{"formula": "Na16Ba6N", "space_group": "Im-3m", "property": "a calculation that gave no result", "of": {"calculation": "the Boltzmann equation for a metal", "settings": {"spin-orbit": false, "functional": "r2SCAN"}}, "method": {"name": "An attempt at harmonic phonons and their coupling to the electrons by linear response in r²SCAN, without spin–orbit coupling, and then at the Boltzmann equation", "program": "dft"}, "caution": "The crystal's structure or ground state is in some doubt; see the notes after the results.", "structure": {"cell": {"a": 12.445}, "sites": [["Na", "8c", 0.25, 0.25, 0.25], ["Na", "24h", 0, 0.3472, 0.3472], ["Ba", "12e", 0.2262, 0, 0], ["N", "2a", 0, 0, 0]], "relaxed_in": "r²SCAN", "starting_structure": "a calculated one from the Materials Project"}, "ground_state": {"method": "r²SCAN", "program": "dft", "energy_above_hull_meV_per_atom": 12, "magnetic_order": "ferromagnetic"}, "notes_on_the_results": {"notes": ["No value is given. The ground state has moments, which a run in PBEsol didn't keep, and this calculation is of the crystal without them. The calculation needed more memory than a run is given here. The run wasn't on the structure given, but on the one to which it relaxes again in r²SCAN without moments.", "The remaining notes are on the crystal's structure and ground state.", "DFT often gives a metal weak moments that the real one lacks, so this one's may not be real."]}, "run_times": {"this_calculation": ["r²SCAN single point (23 atoms, 3×3×3 k-mesh): 27 s on 4 vCPUs (Intel Xeon).", "r²SCAN relaxation, 2 runs (23 atoms): 9 s (4×4×4 k-mesh, 3 steps) and 15 s (5×5×5 k-mesh, 2 steps) on 16 vCPUs.", "r²SCAN DFPT electron–phonon coupling with its ground state, Boltzmann resistivity and Eliashberg equations, out of memory (23 atoms, 54 k-points, 2-point q-mesh): 22 min on 60 vCPUs (Intel Xeon).", "Together these used 22 vCPU-hours."]}}